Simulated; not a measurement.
{"formula": "KLiTlCl3", "space_group": "P2_1/m", "property": "relaxed structure and formation energy", "method": {"name": "r²SCAN+rVV10", "program": "our DFT code"}, "notes": ["A learned potential took the relaxation's first steps, and DFT finished it. No distortion of lower symmetry was looked for, except any that an order of spins or orbitals brings, so the crystal may be unstable against one.", "The values with spin–orbit coupling rest on a further run, with no atom moved. All the others leave it out. In our tests on six compounds, our DFT code and VASP differed by 0.01 eV per atom on average in the coupling's effect on the formation energy.", "The hull is built from a list of measured and predicted phases of these elements, in the same method. Most of those were relaxed by a learned potential and then loosely by DFT, which in a few left the potential's cell as it was.", "Without spin–orbit coupling, which lowers free atoms of Tl, Pb, Bi and Po, the cohesive energy is too high.", "A label such as Cl1 counts that element's sites, in the structure's order.", "The formation energy is relative to bcc K, bcc Li, hcp Tl and Cl₂ molecules.", "Our list of phases has no other structure of this formula, so none was compared.", "Without spin–orbit coupling, the gap in r²SCAN+rVV10 of a halide of Tl or Pb is typically about 10% too narrow.", "With spin–orbit coupling a gap in r²SCAN+rVV10 is usually too narrow, so it needn't be nearer the real one than the gap without."], "values": {"formation_energy_eV_per_atom": -1.829, "energy_above_hull_meV_per_atom": 47, "cohesive_energy_eV_per_atom": 3.3, "band_gap_eV": 4.17, "gap_is_direct": false, "least_direct_gap_eV": 4.19, "density_g_per_cm3": 3.39, "volume_Å3_per_atom": 29.1, "magnetic_order": "none", "formation_energy_with_spin_orbit_eV_per_atom": -1.8, "band_gap_with_spin_orbit_eV": 3.97, "least_direct_gap_with_spin_orbit_eV": 4.02, "dimensions_of_bonding": 3, "is_polar": false, "nearest_neighbours_Å": {"Li–Cl": 2.29, "Tl–Cl": 2.91, "K–Cl": 3.07}, "neighbours": {"K": "7 Cl at 3.07 to 3.34 Å", "Li": "4 Cl (1 at 2.29, 2 at 2.38 and 1 at 2.39 Å) [LiCl₄, with angles of 99, 106, 116 and 118°]", "Tl": "5 Cl (1 at 2.91, 2 at 3.10 and 2 at 3.26 Å) [1 more Cl at 3.66 Å]", "Cl1": "3 Li (2 at 2.38 and 1 at 2.39 Å) and 2 K at 3.34 Å", "Cl2": "1 Li at 2.29 Å, 3 K (1 at 3.12 and 2 at 3.16 Å) and 2 Tl at 3.26 Å", "Cl3": "3 Tl (1 at 2.91 and 2 at 3.10 Å) and 2 K at 3.07 Å"}, "shortest_distances_of_other_pairs_Å": {"Li–Li": 3.11, "K–Li": 3.73, "Li–Tl": 3.87}, "lowest_mixture_of_other_formulas": [{"formula": "KCl", "space_group": "Fm-3m", "share_of_atoms": 0.333, "formation_energy_eV_per_atom": -2.288, "structure_is_from": "the Materials Project"}, {"formula": "LiCl", "space_group": "Fm-3m", "share_of_atoms": 0.333, "formation_energy_eV_per_atom": -2.126, "structure_is_from": "the Materials Project"}, {"formula": "TlCl", "space_group": "Pm-3m", "share_of_atoms": 0.333, "formation_energy_eV_per_atom": -1.214, "structure_is_from": "the Materials Project"}], "energy_above_that_mixture_meV_per_atom": 47}, "structure": {"cell": {"a": 9.148, "b": 4.072, "c": 9.384, "beta": 92.26}, "sites": [["K", "2e", 0.1796, 0.25, 0.1402], ["Li", "2e", 0.5875, 0.25, 0.0955], ["Tl", "2e", 0.1983, 0.25, 0.6143], ["Cl", "2e", 0.5302, 0.25, 0.8444], ["Cl", "2e", 0.8381, 0.25, 0.118], ["Cl", "2e", 0.8806, 0.25, 0.6251]], "relaxed_in": "r²SCAN+rVV10", "before_relaxation": {"source": "a calculated one from the Alexandria database", "space_group": "P2_1/m", "cell": {"a": 9.441, "b": 4.218, "c": 9.58, "beta": 93.95}, "sites": [["K", "2e", 0.1801, 0.25, 0.146], ["Li", "2e", 0.5898, 0.25, 0.0908], ["Tl", "2e", 0.1837, 0.25, 0.6243], ["Cl", "2e", 0.5171, 0.25, 0.8456], ["Cl", "2e", 0.8376, 0.25, 0.1098], ["Cl", "2e", 0.8664, 0.25, 0.6199]]}}, "notes_on_the_results": {"notes": ["Through its 4 Cl, Li shares edges with 2 Li, and corners with 2 Li (Li–Cl–Li 118°) and 2 Tl. Through its 5 Cl, Tl shares edges with 4 Tl, and corners with 2 Li. That count leaves out K.", "No moments survive from a start with parallel spins.", "The band gap is indirect, from a point near k = (0.02, 0.14, −0.11) to the zone-boundary point k = (0.5, 0, −0.5). The least direct gap lies at the zone-boundary point k = (0.5, 0, −0.5). Here k is in the reciprocal axes of the conventional cell."], "on_the_method": {"known_error": "On compounds with a large volume per atom in our tests, it missed measured formation enthalpies by 0.06 eV per atom and volumes by 1.7% on average. Its competing phases and elements may have used any of our builds. Put on one zero, their energies agreed within 0.13 meV per atom in nine of ten, but about one magnetic run in fifty ended in another state."}}, "run_times": {"relaxation_and_ground_state": ["The learned potential PET-MAD, first guess at the structure, which DFT may not use (12 atoms): 9 s on 4 vCPUs (AMD EPYC).", "Our DFT code, r²SCAN+rVV10 single point, 2 runs (12 atoms, 24 k-points): 9 s and 17 s (spin-polarised) on 4 vCPUs (Intel Xeon).", "Our DFT code, r²SCAN+rVV10 relaxation, 2 runs (12 atoms): 7 s (108 k-points, 2 steps) and 8 s (24 k-points, 7 steps) on 16 vCPUs (Intel Xeon).", "Our DFT code, r²SCAN+rVV10 single point with band energies, 2 runs (12 atoms, 36 k-points): 6 s (bands at 56 k-points) and 9 s (bands at 86 k-points) on 16 vCPUs (Intel Xeon).", "Our DFT code, r²SCAN+rVV10 single point with band energies (12 atoms, 36 k-points, bands at 15 k-points): 14 s on 4 vCPUs (Intel Xeon).", "Our DFT code, r²SCAN+rVV10+SOC single point with band energies, 2 runs (12 atoms, 24 k-points): 8 s (bands at 12 k-points) and 17 s (with a search for the band edges over many further k-points) on 16 vCPUs (Intel Xeon).", "Together these used 18 vCPU-minutes."]}}